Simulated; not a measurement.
{"formula": "La5CoZn2", "space_group": "Pbam", "property": "magnetic ground state among collinear orders", "method": {"name": "r²SCAN", "program": "dft", "known_error": "On metals of V to Ni other than oxides and halides in our tests, it told rightly whether a magnet has a net moment or is an antiferromagnet in 82 of 96, made strong magnets' net moments 14% too large on average, and gave moments to 13 of 22 that have no magnetic order. Its competing phases and elements may have used any of our builds. Put on one zero, their energies agreed within 0.13 meV per atom in nine of ten, but about one magnetic run in fifty ended in another state."}, "notes": ["r²SCAN puts the magnetic metals Cr, Fe and Co too low in energy beside many of their compounds, so one that has been made can seem unstable, most of all where that element is among its competing phases."], "values": {"magnetic_order": "none", "kind_of_order_is_decided_in_this_method": true, "net_moment_μB_per_formula_unit": 0.0}, "structure": {"cell": {"a": 8.184, "b": 11.37, "c": 4.949}, "sites": [["La", "2a", 0, 0, 0], ["La", "4g", 0.1387, 0.3098, 0], ["La", "4h", 0.1761, 0.5896, 0.5], ["Co", "2c", 0, 0.5, 0], ["Zn", "4h", 0.0677, 0.8501, 0.5]], "relaxed_in": "r²SCAN", "starting_structure": "a calculated one from the Alexandria database"}, "ground_state": {"method": "r²SCAN", "program": "dft", "energy_above_hull_meV_per_atom": 27}, "notes_on_the_results": {"notes": ["No lower state came from starting with parallel or opposed spins."]}}